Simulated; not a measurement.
{"formula": "ZnAl3", "space_group": "R-3m", "property": "electric field gradients and quadrupole couplings", "method": {"name": "r²SCAN", "program": "dft", "known_error": "In our tests on 74 crystals, 83 quadrupole couplings of various elements lay typically 10% from the measured ones, and within 25% four times in five, though small ones can be far off."}, "notes": ["The gradients are for atoms at rest. Vzz is the tensor's principal value of largest size. A coupling is the size of eQVzz/h, for the isotope's tabulated quadrupole moment Q (Stone, IAEA, INDC(NDS)-0833, 2021). A site's number counts its element's sites in the structure's order."], "caution": "Some of these results are doubtful; see the notes after them.", "structure": {"cell": {"a": 2.808, "c": 27.419}, "sites": [["Zn", "3a", 0, 0, 0], ["Al", "3b", 0, 0, 0.5], ["Al", "6c", 0, 0, 0.2515]], "relaxed_in": "r²SCAN", "starting_structure": "a calculated one from the Alexandria database"}, "values": {"sites": {"Zn": {"Vzz_1e21_V_per_m2": -2.02, "asymmetry": 0.0, "isotope": "67Zn", "quadrupole_coupling_size_MHz": 5.95, "highest_NQR_line_MHz": 1.79}, "Al1": {"Vzz_1e21_V_per_m2": 0.19, "asymmetry": 0.0, "Vzz_axis": "along c", "isotope": "27Al", "quadrupole_coupling_size_MHz": 0.675, "highest_NQR_line_MHz": 0.203}, "Al2": {"Vzz_1e21_V_per_m2": 0.39, "asymmetry": 0.0, "Vzz_axis": "along c", "isotope": "27Al", "quadrupole_coupling_size_MHz": 1.37, "highest_NQR_line_MHz": 0.41}}}, "ground_state": {"method": "r²SCAN", "program": "dft", "energy_above_hull_meV_per_atom": 19, "magnetic_order": "none"}, "notes_on_the_results": {"notes": ["By Löwdin's projections, Al1's p orbital along the axis of Vzz holds 0.68 electrons, and the two across it 0.70 each on average; Al2's p orbital along the axis of Vzz holds 0.88 electrons, and the two across it 0.73 each on average. These counts move charge from anions to cations, so they compare only between sites with like neighbours, and to about 0.03 electron. In our tests an imbalance of under 0.2 electron followed the gradient poorly.", "At Zn, a coarser mesh of k-points may change the gradient by up to a quarter, or by 0.04 × 10²¹ V/m² where it is small."]}, "run_times": {"this_property": ["r²SCAN single point with electric field gradients (4 atoms, 16,000 k-points): 11 s on 16 vCPUs (AMD EPYC).", "r²SCAN single point with electric field gradients (4 atoms, 6,912 k-points): 19 s on 4 vCPUs (AMD EPYC).", "r²SCAN single point (4 atoms, 3,456 k-points): 9 s on 4 vCPUs (AMD EPYC).", "Together these used 4.8 vCPU-minutes."]}}